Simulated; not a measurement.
{"step": "Al(iPr-amd)(CH3)* → Al(CH3)* + iPr-amd*", "abbreviations": {"iPr-amd": "N,N'-diisopropylacetamidinate, C8H17N2"}, "face": "NiAl(110)", "about": "Part of a network of reactions for the thermal atomic layer deposition of NiAl on itself. The slab was cut from the crystal at rev-vdW-DF2's lattice (a = 2.881 Å), and is 6.2 Å thick, with its lowest 50% of atoms held and Al and Ni outermost. In rev-vdW-DF2 it had the lowest surface energy of 8 endings of 5 low-index faces that aren't polar, each in its smallest cell, at chemical potentials midway between those of the film's equilibria with its two neighbouring solids. In rev-vdW-DF2's tests of this slab with Cl, CO and an adatom, a finer k-mesh than the energies' moved an energy of adsorption by up to 0.02 eV (1.2%), a wider cell (where the site was the same) by 0.01 eV (1.1%), and more held layers by 0.04 eV (2.9%), where the percentages are of those energies' mean size.", "method": "Plane-wave PAW DFT in our DFT code. rev-vdW-DF2 made the structures and vibrations, from starts that learned potentials proposed, and r²SCAN+rVV10, optB88-vdW and RPBE are single points on those structures. optB88-vdW is close kin to rev-vdW-DF2, so their agreement shows little, and RPBE has no dispersion, so it binds large fragments too weakly. A star marks what is adsorbed. Each fragment is alone in its cell on a clean face, where a film that grows is crowded and rough. Energies are electronic, with no zero-point energy unless they say so. The slab is Al56Ni56, with its lowest 56 atoms held, in a cell of 1.64 nm² by 25 Å, with a dipole correction. Its k-mesh is 2×2 shifted for structures and 3×3 for energies, which are extrapolated from a Gaussian smearing of 0.2 eV. Each energy had a search for lower electronic states. rev-vdW-DF2's also tested for a magnet, and the other methods have spin only where it found one. Wavenumbers are with the slab held still, so by the reduced mass the stretch of a bond to one of its atoms is too low, by up to about half where that atom is much the lighter. Reactants and products are each at their lowest found, and apart, from runs that aren't among those timed here. Atoms count as bonded within 1.22 times the sum of their covalent radii plus 0.1 Å, and hollows of different stacking aren't told apart.", "search": "The learned potential PET-MAD began 32 scans, and refined the lowest. Another learned potential climbed from 32 copies of the lowest tops. DFT tried 3 of the lowest paths, and a lower one may exist. Moves between sites and conformers are taken to be faster than the step. One calculator jumped between all these structures, which is the likely cause of any warning on its trajectory's energy.", "known_errors": ["Against 15 barriers of small molecules on Ru, Rh, Ir and NiAl, derived from measurements (three are those of functionals that match molecular beams, one of them RPBE), the mean absolute error was 0.41 eV (46% of the mean size) in rev-vdW-DF2, 0.50 (55%) in r²SCAN+rVV10, 0.35 (39%) in optB88-vdW and 0.16 (18%) in RPBE. On average rev-vdW-DF2 put the 7 from the gas 0.56 eV (77%) too low, the 5 splittings on the surface 0.29 eV (31%) too low and the 3 recombinations 0.28 eV (22%) too high. In rev-vdW-DF2, 29 differences between them of over 0.2 eV (0.87 on average) were 58% off, and 86% had the right sign. So rev-vdW-DF2 missed our pass mark (0.2 eV and 25%, with differences under 50% off and 85% right in sign). RPBE met it. Trends between faces are barely tested. No measured case had a halogen, a precursor or a large ligand, or was on Mo or a silicide.", "In all 26 whole reactions that were checked against tabulated enthalpies (of metal halides, carbonyls and RuO₄), all four methods put the way from the gaseous precursor to the film too far uphill, by a mean 1.6 to 1.9 eV a molecule (47% to 57% of the mean size). Their spread doesn't show this error, and how it's shared among the steps is unknown.", "A random 162 steps were searched again on PET-MAD alone, about three times as hard and from another seed. In rev-vdW-DF2 its top was over 0.1 eV lower (about 14% of a typical barrier) in 24, and that much higher in 11. Only 10 of the lower ones were converged saddles that lead to the products, and those were at most 0.5 eV lower.", "As a test of the program alone, VASP made r²SCAN+rVV10 single points on the same structures for 1099 steps of smaller fragments without spin. Its barriers differed from our DFT code's by a mean 0.004 eV (0.6% of their mean size), and by at most 0.03."], "outcome": "The top is a saddle that was converged on DFT's forces, with a negative curvature along its mode. DFT relaxations from its two sides gave the structures before and after it. Those could stop at 0.05 eV/Å, so either may be a shelf and no true minimum. It's the highest point of a path of several stages, not all of which DFT followed.", "top_above_the_reactants_eV": {"rev-vdW-DF2": 0.83, "r²SCAN+rVV10": 0.86, "optB88-vdW": 0.85, "RPBE": 1.07, "range": "0.24 eV, 27% of their mean size (0.03 eV without RPBE)"}, "reaction_energy_eV": {"rev-vdW-DF2": 0.42, "r²SCAN+rVV10": 0.4, "optB88-vdW": 0.47, "RPBE": 0.49, "range": "0.09 eV, 20% of their mean size (0.07 eV without RPBE)", "signs": "agree"}, "rates": {"about": "By transition-state theory, at kT/h over the highest in free energy of the top and the two sides, with no tunnelling, diffusion or count of equivalent paths. Where two fragments meet, a constant is per site, and is to be multiplied by both coverages. The adsorbate's atoms vibrate harmonically on a rigid slab, with imaginary modes and those under 50 cm⁻¹ raised to that, which understates the entropy of what is loosely bound.", "°C": [200, 300, 400], "forward": {"rev-vdW-DF2_zero_point_change_to_the_top_eV": -0.05, "rev-vdW-DF2_prefactor_over_the_top_at_300_°C_per_s": "7.3e+12", "log10_rate_constant_per_s": {"rev-vdW-DF2": [4.5, 6.0, 7.0], "r²SCAN+rVV10": [4.1, 5.7, 6.8], "optB88-vdW": [4.2, 5.8, 6.9], "RPBE": [2.0, 3.9, 5.3], "range": [2.5, 2.1, 1.7], "range_without_RPBE": [0.4, 0.3, 0.2]}}, "backward": {"rev-vdW-DF2_zero_point_change_to_the_top_eV": -0.01, "rev-vdW-DF2_prefactor_over_the_top_at_300_°C_per_s": "9.4e+11", "log10_rate_constant_per_s": {"rev-vdW-DF2": [7.7, 8.5, 9.0], "r²SCAN+rVV10": [7.1, 8.0, 8.6], "optB88-vdW": [8.0, 8.7, 9.2], "RPBE": [5.9, 6.9, 7.7], "range": [2.1, 1.8, 1.5], "range_without_RPBE": [0.9, 0.7, 0.6]}}}, "in_rev-vdW-DF2": {"apart": {"Al(iPr-amd)(CH3)*": "Al to 1 Al and 1 Ni; N to 1 Al", "Al(CH3)*": "Al to 2 Al and 2 Ni", "iPr-amd*": "N to 1 Al (×2)"}, "along_the_path": {"before": {"eV_against_the_top_on_the_structures_mesh": -0.48, "parting_Al1–N11_Å": 2.12, "bonded": "Al to 2 Al and 2 Ni; N to 1 Al (×2)"}, "top": {"eV_against_the_top_on_the_structures_mesh": 0.0, "parting_Al1–N11_Å": 3.63, "bonded": "Al to 2 Al and 1 Ni; N to 1 Al (×2)"}, "after": {"eV_against_the_top_on_the_structures_mesh": -0.35, "parting_Al1–N11_Å": 4.28, "bonded": "Al to 2 Al and 2 Ni; N to 1 Al (×2)"}}, "at_the_top": {"bonds_to_the_slab_Å": {"Al1–Ni(s)": [2.2], "Al1–Al(s)": [2.84, 2.92], "N11–Al(s)": [1.99], "N22–Al(s)": [1.99]}, "own_bonds_Å": {"Al1–C2": 1.96, "C6–C10": 1.51, "C10–N11": 1.34, "N11–C12": 1.49, "C12–C14": 1.53, "C12–C18": 1.53, "C10–N22": 1.34, "N22–C23": 1.49, "C23–C25": 1.53, "C23–C29": 1.53}, "bader_charge_e": -0.13, "bader_charges_e": {"Al1": 1.52, "C2": -0.73, "C6": 0.01, "C10": 1.01, "N11": -1.34, "C12": 0.31, "C14": 0.01, "C18": 0.02, "N22": -1.33, "C23": 0.31, "C25": 0.01, "C29": 0.02}, "work_function_eV": {"clean": 4.87, "with_it": 3.81}, "d_band_centre_of_the_bonded_atoms_when_clean_eV": -1.54, "largest_move_of_a_slab_atom_Å": 0.23, "wavenumbers_cm-1": "31i 47 59 70 75 89 91 106 115 118 129 145 148 150 173 193 208 228 235 250 254 259 314 324 382 409 417 431 482 570 574 626 632 646 708 767 795 865 897 897 913 929 930 988 1007 1027 1108 1114 1116 1120 1149 1160 1168 1275 1278 1312 1331 1341 1345 1353 1364 1366 1389 1395 1407 1418 1424 1426 1431 1437 1441 1443 1446 1453 1460 1480 2633 2640 2927 2927 2932 2935 2937 2966 2988 2993 2993 2995 3001 3009 3013 3015 3018 3021 3066 3102", "structure_Å": "Al1 0.00 0.00 1.90; C2 -0.02 0.19 3.85; H3 -0.64 1.06 4.13; H4 1.00 0.36 4.23; H5 -0.42 -0.70 4.34; C6 4.13 -0.51 4.28; H7 3.42 -1.19 4.75; H8 5.15 -0.85 4.51; H9 4.01 0.48 4.74; C10 3.96 -0.44 2.78; N11 3.33 -1.42 2.12; C12 3.11 -2.76 2.72; H13 2.92 -3.40 1.81; C14 4.33 -3.40 3.38; H15 4.21 -4.50 3.36; H16 5.24 -3.16 2.83; H17 4.46 -3.11 4.43; C18 1.83 -2.90 3.54; H19 1.67 -3.96 3.79; H20 1.83 -2.32 4.47; H21 0.95 -2.58 2.95; N22 4.47 0.59 2.09; C23 4.84 1.88 2.73; H24 5.08 2.52 1.84; C25 3.68 2.62 3.40; H26 2.77 2.56 2.77; H27 3.94 3.68 3.51; H28 3.42 2.24 4.40; C29 6.13 1.85 3.55; H30 6.91 1.29 3.02; H31 6.49 2.89 3.68; H32 5.99 1.41 4.54; Al(s) 0.35 2.16 -0.03; Al(s) -2.01 0.48 -0.04; Ni(s) 0.43 -0.41 -0.22; Al(s) 2.76 -1.26 0.22; Al(s) 5.06 0.46 0.20"}}, "notes": ["Whatever has over nine atoms other than H is in a wider cell than the rest. Each energy is taken against its own cell's clean slab."], "run_times": ["a search for a fragment's poses with the learned potential PET-MAD (144 atoms): 1,346 s on 16 vCPUs (AMD EPYC).", "a search for a step's saddles with the learned potential PET-MAD (144 atoms): 3,163 s on 16 vCPUs (AMD EPYC).", "rev-vdW-DF2 search for a saddle and its ends in our DFT code, with the learned potential PET-MAD choosing the steps, 2 runs (144 atoms): 921 to 1,056 s each on 16 vCPUs (AMD EPYC, Intel Xeon).", "rev-vdW-DF2 relaxation of a slab in our DFT code (112 atoms): 39 s on 16 vCPUs (AMD EPYC).", "rev-vdW-DF2 single point on a slab in our DFT code, with a search for lower electronic states, 3 runs (112 to 144 atoms): 30 to 383 s each on 16 vCPUs (AMD EPYC).", "r²SCAN+rVV10 single point on a slab in our DFT code, with a search for lower electronic states, 2 runs (112 to 144 atoms): 181 to 240 s each on 16 vCPUs (AMD EPYC).", "optB88-vdW single point on a slab in our DFT code, with a search for lower electronic states, 2 runs (112 to 144 atoms): 49 to 88 s each on 16 vCPUs (AMD EPYC).", "RPBE single point on a slab in our DFT code, with a search for lower electronic states, 2 runs (112 to 144 atoms): 39 to 91 s each on 16 vCPUs (AMD EPYC, Intel Xeon).", "searches for saddles and their ends with a learned potential, and not DFT (144 atoms): 12 s on one shared H100.", "rev-vdW-DF2 force constants of an adsorbate by finite differences in our DFT code, 6 runs (144 atoms): 853 to 1,200 s each on 16 vCPUs (AMD EPYC)."]}